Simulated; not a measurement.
{"formula": "IO2", "space_group": "P2_1/c", "property": "dielectric response", "method": {"name": "r²SCAN perturbation theory for the field, and r²SCAN+rVV10 finite displacements for the vibrations, at 0 K", "program": "dft", "known_error": "In our tests against measurements, in r²SCAN, electronic permittivities of main-group and closed-shell compounds were typically 4% too high (65 crystals), and static ones under 20 were 4% off (85, mostly measured at room temperature)."}, "notes": ["The indices and the reflectance, at normal incidence, hold well below the gap and above the vibrations, and the polarisability is by Clausius and Mossotti's relation. A single permittivity is a mean over directions, and the single index and the reflectance follow from the mean electronic permittivity. The principal indices are listed lowest first, and the birefringence is their spread.", "Tensors have x along a and y in the plane of a and b, and a Born tensor is that of the atom at its site's listed position, with a row for each direction of the field. An element's sites are numbered in the structure's order.", "The listed frequencies are harmonic, at Γ and transverse, with each degenerate set given once. Stability away from Γ wasn't calculated.", "The values leave out spin–orbit coupling.", "The remaining notes are on the crystal's structure and ground state.", "The gap in r²SCAN+rVV10 is typically 20 to 30% too narrow, by our tests."], "values": {"static_permittivity": 17.1, "electronic_permittivity": 5.19, "ionic_permittivity": 11.9, "refractive_index": 2.28, "principal_refractive_indices": [2.106, 2.209, 2.503], "birefringence": 0.397, "reflectance_below_the_gap": 0.152, "electronic_polarisability_Å3_per_formula_unit": 6.61, "static_permittivity_tensor": [[8.89, 0, -4.69], [0, 19.5, 0], [-4.69, 0, 22.9]], "electronic_permittivity_tensor": [[4.6, 0, -0.53], [0, 4.88, 0], [-0.53, 0, 6.09]], "born_charges_e": [{"site": "I1", "mean": 3.01, "tensor": [[2.98, -0.98, -0.8], [-1.43, 1.4, -1.23], [-0.48, -0.79, 4.65]]}, {"site": "I2", "mean": 4.91, "tensor": [[3.81, -1.19, -0.13], [-1.08, 5.48, 0.75], [-0.22, 2.03, 5.42]]}, {"site": "O1", "mean": -2.01, "tensor": [[-2.06, 0.08, -0.09], [-0.12, -1.26, -0.75], [-0.72, -0.22, -2.72]]}, {"site": "O2", "mean": -2.04, "tensor": [[-2.42, 0.6, 0.32], [0.68, -2.26, -0.49], [0.84, -1.18, -1.46]]}, {"site": "O3", "mean": -1.96, "tensor": [[-0.84, -0.49, 0.21], [0.25, -2.22, 0.95], [-0.56, 1.74, -2.83]]}, {"site": "O4", "mean": -1.89, "tensor": [[-1.48, 0.06, 0.5], [-0.07, -1.15, 0.11], [1.14, 0.21, -3.06]]}], "infrared_active_frequencies_cm-1": [64, 76, 84, 106, 113, 129, 148, 153, 173, 184, 190, 204, 229, 239, 251, 264, 307, 308, 317, 352, 361, 371, 376, 407, 415, 557, 594, 615, 631, 705, 719, 757, 827], "permittivity_that_each_adds": [1.62, 2.3, 0.6, 0.0, 0.01, 1.21, 0.46, 0.01, 0.35, 0.01, 0.42, 0.61, 0.04, 0.06, 0.07, 1.13, 0.08, 0.78, 0.3, 0.0, 0.11, 0.25, 0.2, 0.09, 0.08, 0.42, 0.11, 0.03, 0.24, 0.0, 0.14, 0.15, 0.0], "other_optical_frequencies_cm-1": [46, 68, 69, 80, 87, 88, 108, 110, 136, 140, 143, 162, 167, 177, 199, 236, 237, 265, 282, 304, 322, 334, 350, 358, 379, 396, 402, 420, 538, 588, 604, 626, 694, 726, 759, 831], "highest_polar_longitudinal_frequency_cm-1": 828}, "measured": ["Measured: highest zone-centre phonon 830 cm⁻¹ (Raman spectroscopy)."], "structure": {"cell": {"a": 7.663, "b": 6.682, "c": 8.267, "beta": 116.2}, "sites": [["I", "4e", 0.1381, 0.1305, 0.3106], ["I", "4e", 0.3234, 0.7433, 0.1398], ["O", "4e", 0.0588, 0.7428, 0.5067], ["O", "4e", 0.3098, 0.0516, 0.2097], ["O", "4e", 0.3148, 0.0482, 0.5528], ["O", "4e", 0.3199, 0.6492, 0.3415]], "relaxed_in": "r²SCAN+rVV10", "starting_structure": "a measured one from the Crystallography Open Database"}, "ground_state": {"method": "r²SCAN+rVV10", "program": "dft", "energy_above_hull_meV_per_atom": 13, "magnetic_order": "none"}, "notes_on_the_results": {"notes": ["Light that passes straight through the layers has indices of 2.209 and 2.491, which differ by 0.283.", "For a field straight across the layers the static permittivity is 7.90. Of the 11.9 that the ions add to the mean permittivity, 2.30 comes from the vibration at 76 cm⁻¹ (kinetic energy 80% I and 20% O), 1.62 from that at 64 cm⁻¹ (88% I and 12% O) and 1.21 from that at 129 cm⁻¹ (59% I and 41% O). The polar vibrations' mean frequency, weighted by what each adds and taken over inverse squares, is 106 cm⁻¹.", "The lowest optical vibration's kinetic energy is 84% I and 16% O, and the highest one's 90% O and 10% I.", "The structure's symmetry forbids piezoelectricity."]}, "run_times": {"this_property": ["r²SCAN+rVV10 finite-difference Γ-point phonons with their ground state (24 atoms, 40 k-points): 5.9 min on 16 vCPUs (Intel Xeon).", "r²SCAN DFPT permittivity and Born charges with their ground state (24 atoms, 40 k-points, further k-points of its own for the field's response): 42 s on 16 vCPUs (Intel Xeon).", "Together these used 1.8 vCPU-hours."]}}